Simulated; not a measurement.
{"fragment": "AlCl3", "formula": "AlCl3", "covered_by": "CO*, 12 in the cell, or 11.2 a nm²", "face": "RuAl(100)", "about": "Part of a network of reactions for the thermal atomic layer deposition of RuAl on itself. The slab was cut from the crystal at rev-vdW-DF2's lattice (a = 2.993 Å), and is 8.8 Å thick, with its lowest 57% of atoms held and Al outermost. In rev-vdW-DF2 it had the lowest surface energy of 8 endings of 5 low-index faces that aren't polar, each in its smallest cell, at chemical potentials midway between those of the film's equilibria with its two neighbouring solids. In rev-vdW-DF2's tests of this slab with Cl, CO and an adatom, a finer k-mesh than the energies' moved an energy of adsorption by up to 0.02 eV (0.9%), a wider cell (where the site was the same) by 0.02 eV (0.9%), and more held layers by 0.02 eV (1.2%), where the percentages are of those energies' mean size.", "method": "Plane-wave PAW DFT in our DFT code. rev-vdW-DF2 made the structures and vibrations, from starts that learned potentials proposed, and r²SCAN+rVV10, optB88-vdW and RPBE are single points on those structures. optB88-vdW is close kin to rev-vdW-DF2, so their agreement shows little. RPBE has no dispersion, so it binds large fragments too weakly, to the slab and to each other. A star marks what is adsorbed. Energies are electronic, with no zero-point energy unless they say so. PET-MAD ran with D3 dispersion. The slab is Al48Ru36, with its lowest 48 atoms held, in a cell of 1.07 nm² by 27.5 Å, with a dipole correction. Its k-mesh is 2×2 shifted for structures and 3×3 for energies, which are extrapolated from a Gaussian smearing of 0.2 eV. Each energy had a search for lower electronic states. rev-vdW-DF2's also tested for a magnet, and the other methods have spin only where it found one. In a bond or a structure the slab's atoms are marked (s) and the layer's (l), and z is from the slab's highest atom under the layer alone. Atoms count as bonded within 1.22 times the sum of their covalent radii plus 0.1 Å, and hollows of different stacking aren't told apart. Wavenumbers are with the slab held still, so by the reduced mass the stretch of a bond to one of its atoms is too low, by up to about half where that atom is much the lighter. The layer is held still too, so the stretch of a heavy atom's bond to one of its light atoms can be several times too low. The layer's copies are spectators, and whatever the equation names is added to them. Every structure has that same count, which stay whole on the slab but are arranged anew, and its energy is taken against the layer alone, as its own search arranged it, which needn't be the lowest way. What is added can squeeze the spectators into the rest of a small cell, which can cost more than on a wide face at this coverage. Only a metal atom that is added, bare or in a complex, may bond to spectators, and not if one of its ligands is their like. Any other bond to one counts as another species, and so as another step. Whether such a layer would form, or last at a process's temperature, isn't tested here.", "the_layer_alone_in_rev-vdW-DF2": {"copies_by_their_bonds": {"C to 1 Al": 12}}, "known_errors": ["Against 9 binding energies of H, O and small molecules on Ru, Rh and Ir, derived from measurements, the mean absolute error was 0.33 eV (29% of the mean size) in rev-vdW-DF2, 0.49 (43%) in r²SCAN+rVV10, 0.33 (29%) in optB88-vdW and 0.29 (25%) in RPBE. In rev-vdW-DF2, all of them were too strong. RPBE's error is mostly that of NH₃ and two alkanes, which it binds too weakly or not at all. In rev-vdW-DF2, 7 differences between them of over 0.2 eV (0.61 on average) were 25% off, and 100% had the right sign. So rev-vdW-DF2 missed our pass mark (0.2 eV and 25%, with differences under 50% off and 85% right in sign). Trends between faces are barely tested. No measured case had a halogen, a precursor or a large ligand, or was on Mo or a compound.", "In all 26 whole reactions that were checked against tabulated enthalpies (of metal halides, carbonyls and RuO₄), all four methods put the way from the gaseous precursor to the film too far uphill, by a mean 1.6 to 1.9 eV a molecule (47% to 57% of the mean size). Their spread doesn't show this error, and how it's shared among the steps is unknown.", "That check is of clean faces. Among spectators only two values were checked, water's binding among O on Ru and CO's barrier to burning among O on Rh (with 0.44 of a layer, against the measured 0.5), and the mean absolute error was 0.18 eV (20% of the mean size) in rev-vdW-DF2, 0.33 (37%) in r²SCAN+rVV10, 0.18 (21%) in optB88-vdW and 0.27 (30%) in RPBE. These are too few for a pass.", "A lower arrangement may exist. A fragment that is no step's reactant has seldom had such a start.", "Of 161 random states and tops on covered faces, a search twice as long from another seed found one lower by over 0.1 eV for 29 (18%), by 1.12 eV at most, and only a higher one for 25. It found one for 1 of the 2 that had none.", "In 14 random cases with no spin in the narrower cells, VASP's r²SCAN+rVV10 gave the saddles' heights over their two ends within 0.008 eV of this program's on average (1.0% of their mean size), and 0.04 eV at worst."], "search": "The learned potential PET-MAD relaxed 56 starts, and then 72 changes to the lowest. The starts brought the free molecule down onto the layer or into a hole in it, or took its poses from the clean face, so a lower form may lie behind a barrier. Some were set aside, as two spectators came within bonding distance (37 starts). Another learned potential relaxed the lowest again. DFT relaxed 4 of the proposed structures.", "reaction": "AlCl3(g) → AlCl3*", "its_energy_eV": {"covered": {"rev-vdW-DF2": -0.29, "r²SCAN+rVV10": -0.34, "optB88-vdW": -0.44, "RPBE": 0.15, "range": "0.59 eV, 193% of their mean size (0.15 eV without RPBE)", "signs": "differ, but only by RPBE's"}, "clean": {"rev-vdW-DF2": -2.54, "r²SCAN+rVV10": -2.66, "optB88-vdW": -2.57, "RPBE": -1.67}}, "rise_from_the_clean_face_eV": {"rev-vdW-DF2": 2.25, "r²SCAN+rVV10": 2.32, "optB88-vdW": 2.13, "RPBE": 1.82, "range": "0.50 eV, 23% of their mean size (0.19 eV without RPBE)", "signs": "agree"}, "in_rev-vdW-DF2": {"bonded": "it lies clear of the slab", "bonded_on_the_clean_face": "Al to 4 Al and 1 Ru; Cl to 1 Al (×3)", "bonds_to_the_slab_Å": "none, and the nearest contact is 5.97 Å", "own_bonds_Å": {"Al1–Cl2": 2.08, "Al1–Cl3": 2.08, "Al1–Cl4": 2.08}, "bader_charge_e": 0.04, "bader_charges_e": {"Al1": 2.36, "Cl2": -0.77, "Cl3": -0.77, "Cl4": -0.78}, "work_function_eV": {"the_layer_alone": 5.19, "with_it": 5.44}, "wavenumbers_cm-1": "9 27 27 36 54 55 140 141 173 368 592 595", "to_the_nearest_spectators_Å": ["Al1–O(l) 2.81", "Cl4–O(l) 3.35", "Cl2–O(l) 3.40"], "structure_Å": "Al1 0.00 0.00 5.96; Cl2 2.08 -0.13 5.96; Cl3 -0.90 1.88 5.96; Cl4 -1.16 -1.71 6.24; O(l) -0.19 -0.31 3.18; O(l) -1.87 -2.84 3.16; O(l) 2.25 -2.06 3.16"}, "notes": ["AlCl3* is bound differently on the clean face (Al to 4 Al and 1 Ru; Cl to 1 Al (×3)), so the two faces' values are of unlike states."], "doubts": ["Some of these results are doubtful; see the notes after them."], "notes_on_the_results": {"doubts": ["On PET-MAD 9 of 56 starts of AlCl3* broke up, so it may split where it reaches the slab, as most of those starts put it in a ready hole in the layer. Its state is only the lowest that stayed whole."]}, "run_times": ["a search for a fragment's layers with the learned potential PET-MAD (132 atoms): 3,800 s on 16 vCPUs (AMD EPYC).", "anneals by molecular dynamics, and relaxations with a learned potential, and not DFT (108 atoms): 190 s on one shared H100.", "relaxations with a learned potential, and not DFT, 2 runs (108 to 112 atoms): 2 to 4 s each on one shared H100.", "rev-vdW-DF2 relaxation of a slab in our DFT code, 8 runs (108 to 112 atoms): 61 to 210 s each on 16 vCPUs (AMD EPYC).", "rev-vdW-DF2 single point on a slab in our DFT code, with a search for lower electronic states, 4 runs (108 to 112 atoms): 46 to 257 s each on 16 vCPUs (AMD EPYC, Intel Xeon).", "a search for a fragment's poses with the learned potential PET-MAD (88 atoms): 437 s on 16 vCPUs (AMD EPYC).", "a search for a fragment's poses among spectators with the learned potential PET-MAD (112 atoms): 1,031 s on 16 vCPUs (AMD EPYC).", "r²SCAN+rVV10 single point on a slab in our DFT code, with a search for lower electronic states, 2 runs (108 to 112 atoms): 128 to 197 s each on 16 vCPUs (AMD EPYC, Intel Xeon).", "optB88-vdW single point on a slab in our DFT code, with a search for lower electronic states, 2 runs (108 to 112 atoms): 95 to 132 s each on 16 vCPUs (Intel Xeon).", "RPBE single point on a slab in our DFT code, with a search for lower electronic states, 2 runs (108 to 112 atoms): 32 to 40 s each on 16 vCPUs (AMD EPYC).", "rev-vdW-DF2 force constants of an adsorbate by finite differences in our DFT code (112 atoms): 545 s on 16 vCPUs (Intel Xeon)."]}